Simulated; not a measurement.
{"formula": "AgFeSi2O6", "space_group": "C2/c", "property": "dielectric response", "method": {"name": "r²SCAN+U (U = 2.5 eV on Fe) finite displacements for the vibrations and the Born charges, by forces and Berry phases, and HSE06 perturbation theory for the electronic permittivity, at 0 K, in its magnetic order", "program": "dft", "known_error": "In our tests of this method on magnetic insulators in which HSE06 gave a value, most of them with a U, the electronic permittivity was typically 5% from the measured one (12 crystals, whose mean errors reached 10%), and the static one typically 7% (15, many measured at room temperature, whose mean errors reached 21%)."}, "notes": ["Perturbation theory here doesn't take r²SCAN with spin, so the electronic permittivity is HSE06's, on the same structure.", "The indices and the reflectance, at normal incidence, hold well below the gap and above the vibrations, and the polarisability is by Clausius and Mossotti's relation. A single permittivity is a mean over directions, and the single index and the reflectance follow from the mean electronic permittivity. The principal indices are listed lowest first, and the birefringence is their spread.", "Tensors have x along a and y in the plane of a and b, and a Born tensor is that of the atom at its site's listed position, with a row for each direction of the field. An element's sites are numbered in the structure's order.", "The listed frequencies are harmonic, at Γ and transverse, with each degenerate set given once. Stability away from Γ wasn't calculated.", "The remaining notes are on the crystal's structure and ground state.", "In our tests on oxides, the gap in r²SCAN with a U missed measured ones by 0.5 eV on average, and was about as often too wide as too narrow.", "r²SCAN+U can choose the wrong magnetic order, or give one to a crystal that really has none."], "values": {"static_permittivity": 9.71, "electronic_permittivity": 3.56, "ionic_permittivity": 6.15, "refractive_index": 1.89, "principal_refractive_indices": [1.864, 1.897, 1.901], "birefringence": 0.036, "reflectance_below_the_gap": 0.094, "electronic_polarisability_Å3_per_formula_unit": 12.2, "static_permittivity_tensor": [[10.2, 0, -0.13], [0, 9.47, 0], [-0.13, 0, 9.51]], "electronic_permittivity_tensor": [[3.54, 0, 0.06], [0, 3.61, 0], [0.06, 0, 3.53]], "born_charges_e": [{"site": "Ag", "mean": 1.34, "tensor": [[1.18, 0, 0.08], [0, 1.49, 0], [0.1, 0, 1.35]]}, {"site": "Fe", "mean": 3.68, "tensor": [[3.65, 0, -0.04], [0, 3.81, 0], [-0.16, 0, 3.56]]}, {"site": "Si", "mean": 3.68, "tensor": [[3.77, -0.66, 0.22], [-0.18, 3.65, -0.27], [0.26, -0.16, 3.61]]}, {"site": "O1", "mean": -2.08, "tensor": [[-2.43, 0.31, -0.33], [0.33, -1.76, -0.22], [-0.26, -0.14, -2.06]]}, {"site": "O2", "mean": -2.0, "tensor": [[-1.68, -0.29, 0.22], [-0.3, -1.92, 0.65], [0.17, 0.61, -2.41]]}, {"site": "O3", "mean": -2.1, "tensor": [[-2.08, 1.08, -0.13], [0.97, -2.62, 0.09], [-0.15, 0.08, -1.6]]}], "infrared_active_frequencies_cm-1": [68, 130, 134, 146, 185, 220, 241, 257, 278, 310, 343, 345, 374, 385, 429, 445, 476, 522, 538, 616, 719, 839, 866, 958, 979, 983, 1028], "permittivity_that_each_adds": [0.55, 0.06, 0.07, 0.06, 0.46, 0.61, 0.01, 0.13, 1.04, 0.1, 0.1, 0.56, 0.12, 0.01, 0.84, 0.12, 0.1, 0.06, 0.11, 0.12, 0.0, 0.03, 0.33, 0.19, 0.1, 0.2, 0.06], "other_optical_frequencies_cm-1": [50, 92, 102, 130, 145, 167, 182, 199, 245, 257, 290, 292, 326, 329, 354, 355, 364, 438, 472, 514, 523, 528, 650, 736, 851, 935, 956, 961, 991, 1034], "highest_polar_longitudinal_frequency_cm-1": 1121}, "structure": {"cell": {"a": 9.736, "b": 8.952, "c": 5.335, "beta": 106.89}, "sites": [["Ag", "4e", 0, 0.2037, 0.25], ["Fe", "4e", 0, 0.6055, 0.25], ["Si", "8f", 0.211, 0.0874, 0.7742], ["O", "8f", 0.1143, 0.429, 0.132], ["O", "8f", 0.1509, 0.0069, 0.9981], ["O", "8f", 0.1456, 0.2527, 0.7164]], "relaxed_in": "r²SCAN+U (U = 2.5 eV on Fe)", "starting_structure": "a calculated one from the Open Quantum Materials Database"}, "ground_state": {"method": "r²SCAN+U", "program": "dft", "energy_above_hull_meV_per_atom": 32, "magnetic_order": "antiferromagnetic"}, "notes_on_the_results": {"notes": ["Of the 6.15 that the ions add to the mean permittivity, 1.04 comes from the vibration at 278 cm⁻¹ (kinetic energy 57% O, 30% Fe and 12% Si), 0.84 from that at 429 cm⁻¹ (74% O and 20% Si) and 0.61 from that at 220 cm⁻¹ (51% O and 40% Fe). The lowest vibration that adds 0.1 or more is at 68 cm⁻¹ (64% Ag, 16% O and 13% Fe), and adds 0.55. The polar vibrations' mean frequency, weighted by what each adds and taken over inverse squares, is 182 cm⁻¹.", "The lowest optical vibration's kinetic energy is 95% Ag, and the highest one's 88% O and 12% Si.", "The structure's symmetry forbids piezoelectricity.", "For comparison, the crystal was relaxed again and calculated wholly in PBEsol, with a U of 3.5 eV on Fe. Its volume there is the same. Its gap on the k-mesh is then 1.56 eV. That gives a mean electronic permittivity of 4.35 and a static one of 11.4, with the lowest vibration at 43 cm⁻¹. That relaxation, and any run in PBEsol with phonons or Berry phases, count in this record's times, but not in its values."]}, "run_times": {"this_property": ["r²SCAN+U finite-difference Γ-point phonons with their ground state (40 atoms, 45 k-points, spin-polarised): 21 min on 16 vCPUs (Intel Xeon).", "r²SCAN+U single point with Berry-phase polarisation, 31 runs (40 atoms, 72 k-points, spin-polarised): 23 s to 2.5 min each on 16 vCPUs (Intel Xeon), summing to 51 min.", "HSE06 single point (40 atoms, 12 k-points, spin-polarised): 89 s on 16 vCPUs (Intel Xeon).", "HSE06 DFPT permittivity and Born charges with their ground state (40 atoms, 12 k-points, further k-points of its own for the field's response, spin-polarised): 8.4 min on 32 vCPUs (Intel Xeon).", "PBEsol+U single point, 2 runs (40 atoms, spin-polarised): 11 s (24 k-points) and 26 s (84 k-points) on 16 vCPUs (Intel Xeon).", "PBEsol+U relaxation (40 atoms, 24 k-points, spin-polarised, 7 steps): 21 s on 16 vCPUs (Intel Xeon).", "PBEsol+U single point with band energies, 2 runs (40 atoms, 84 k-points, spin-polarised): 49 s (bands at 26 k-points) and 66 s (bands at 67 k-points) on 16 vCPUs (Intel Xeon).", "PBEsol+U DFPT Γ-point phonons, permittivity and Born charges with their ground state (40 atoms, 45 k-points, further k-points of its own for the field's response, spin-polarised): 7.9 min on 16 vCPUs (Intel Xeon).", "Together these used 27 vCPU-hours."]}}